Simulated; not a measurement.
{"formula": "FeN", "space_group": "Pmmn", "property": "altermagnetism and spin splitting", "method": {"name": "r²SCAN", "program": "dft", "known_error": "Its classing of a given order agreed with a second analysis for all 137 antiferromagnets in our tests, so it is as sure as the calculated order and structure."}, "notes": ["These values belong to the calculated collinear order, which may well not be the real one, and another order would have others.", "The remaining notes are on the crystal's structure and ground state.", "r²SCAN can choose the wrong magnetic order, or give one to a crystal that really has none."], "caution": "The crystal's structure or ground state is in some doubt; see the notes after the results.", "values": {"is_altermagnet": false, "largest_spin_moment_within_a_sphere_μB": 3.13}, "structure": {"origin_choice": 2, "cell": {"a": 3.207, "b": 9.729, "c": 4.514}, "sites": [["Fe", "2a", 0.25, 0.25, 0.086], ["Fe", "4e", 0.25, 0.5999, 0.4229], ["N", "2b", 0.25, 0.75, 0.1518], ["N", "4e", 0.25, 0.0939, 0.3389]], "relaxed_in": "r²SCAN", "starting_structure": "a calculated one from the Alexandria database"}, "ground_state": {"method": "r²SCAN", "program": "dft", "energy_above_hull_meV_per_atom": 96, "magnetic_order": "antiferromagnetic"}, "notes_on_the_results": {"notes": ["In the calculated order, spins are opposed in half of the Fe2–Fe2 pairs at 2.61 Å and in all at 2.92 Å. An element's sites are numbered as they come in the structure. The real crystal's pattern can be another.", "It isn't an altermagnet, since a translation takes one spin's atoms to the other's, which makes the two spins' bands the same at every k-point. None of the orders that were searched is one.", "The remaining notes are on the crystal's structure and ground state.", "The crystal lies 96 meV per atom above another structure of this formula, a measured one (COD 1535284) in space group F-43m.", "In its magnetic order, a distortion strains the crystal by up to 0.5% and shifts atoms by up to 0.04 Å, which is averaged out in the structure that is given.", "Without a U, the gap in r²SCAN of a compound with moments on an open d shell can be several times too narrow."]}}